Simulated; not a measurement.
{"formula": "Nb4VB6", "space_group": "Cmmm", "property": "optical response and colour of a metal", "method": {"name": "r²SCAN", "program": "dft", "known_error": "In our tests on 21 metals, its reflectance near 633 nm missed the measured one by 4 percentage points in the median, but by 19 to 28 in copper, TiN and AuAl₂, and in an earlier test by 38 in VN."}, "notes": ["The spectrum is that of independent particles, without local fields or spin–orbit coupling. The free electrons' damping isn't calculated, but taken as 0.1 eV. The transitions between bands are smeared by 0.1 eV, and their lifetimes, which would smooth peaks and dips, are left out.", "A reflectance is a flat surface's at normal incidence, and the colour is that of its mirror reflection in daylight. They and ε are means over polarisations. The film is free-standing and has that mean ε, and the sunlight is AM1.5G. The sphere is far smaller than the wavelength, and a value for a range is a mean over photon energy.", "These are the figures of the magnetic order that is given, and can change much with that order. The plasma energy and colour can be far off if the moments are false.", "The lowest plasmon is taken as the first energy at which ε₁ rises through zero with an ε₂ under 2, or under 5 if that zero is sharp. The strongest peak of energy loss can lie far higher. Over 8 eV ε₁ often grazes zero, so the plasmon can be many eV wide, and another zero could have counted. Its energy hasn't been tested against measurement."], "caution": "The crystal's structure or ground state is in some doubt; see the notes after the results.", "structure": {"cell": {"a": 3.122, "b": 22.594, "c": 3.263}, "sites": [["Nb", "4i", 0, 0.388, 0], ["Nb", "4j", 0, 0.1933, 0.5], ["V", "2a", 0, 0, 0], ["B", "4i", 0, 0.2726, 0], ["B", "4j", 0, 0.0783, 0.5], ["B", "4j", 0, 0.4622, 0.5]], "relaxed_in": "r²SCAN", "starting_structure": "a calculated one from the Open Quantum Materials Database"}, "values": {"unscreened_plasma_energy_of_free_electrons_eV": 4.54, "least_unscreened_plasma_energy_over_polarisations_eV": 4.16, "polarisation_of_plasmon_and_onset": "along a", "lowest_plasmon_eV": 22.85, "interband_onset_eV": null, "reflectance_percent": {"450 nm": 49, "550 nm": 50, "633 nm": 53, "650 nm": 53}, "permittivity_at_633_nm": {"ε1": 1.7, "ε2": 21}, "interband_ε2": {"0.5 eV": 70, "0.75 eV": 38, "1 eV": 34, "1.25 eV": 29, "1.5 eV": 26, "2 eV": 20, "3 eV": 15, "5 eV": 13}, "colour_CIELAB": {"L*": 77, "a*": 1, "b*": 3, "C*": 3}, "sunlight_absorbed_by_an_opaque_piece_percent": 42, "daylight_through_a_10_nm_film_percent": 23, "width_of_hyperbolic_range_eV": 0.0, "absorption_of_a_small_sphere_in_water_um2_per_um3": {"400 to 700 nm": 13, "700 to 1350 nm": 5.1}, "mean_interband_ε2_from_800_to_2500_nm": 36}, "ground_state": {"method": "r²SCAN", "program": "dft", "energy_above_hull_meV_per_atom": 56, "magnetic_order": "ferromagnetic", "kind_of_order_is_decided_in_this_method": false}, "notes_on_the_results": {"notes": ["The free electrons' plasma energy is 4.54 eV (4.9 along a, 4.5 along b and 4.2 along c). The plasmon is given for light polarised along a, where the crystal conducts best. That polarisation's ε₁ first rises through zero at 1.86 eV, but with an ε₂ of 17 that is too damped to count as a plasmon. The lowest zero that is sharp, or has little loss, is the plasmon at 22.85 eV.", "For light polarised along a, the ε₂ of the transitions between bands is already over 1 at 0.3 eV, the lowest energy that is looked at, so no onset is given. A clear window, in which it stays under 1 just above the plasmon, is looked for only where the plasmon lies under 5 eV.", "At 633 nm, by axis, ε is 1.3 + 17i along a, −0.73 + 22i along b and 4.4 + 22i along c. Depending on the polarisation, it reflects 49% along a, 56% along b and 53% along c, a contrast of 7 points.", "The absorption of a small sphere of it in water has no strong, clear peak between 0.5 and 5 eV, but rises to 37 μm² per μm³ by 5 eV. The sphere's plasmon needs ε₁ near −3.5 and a small ε₂.", "From 4.91 eV to 5.93 eV, ε₁ is negative for one polarisation and positive for another, and that is the widest of several such stretches. But to count as hyperbolic it has to be larger in size than ε₂ in both, and no such range is 0.05 eV wide. Within that stretch it comes nearest at 5.05 eV, where ε is 0.43 + 12i along a, 1.1 + 12i along b and −1.4 + 16i along c.", "The remaining notes are on the crystal's structure and ground state.", "DFT often gives a metal weak moments that the real one lacks, so this one's may not be real."]}, "run_times": {"this_property": ["r²SCAN single point with independent-particle optics (11 atoms, 960 k-points, 480-point k-mesh for the optics, 108 bands, k·p interpolation between the k-points, spin-polarised): 44 s on 16 vCPUs (AMD EPYC)."]}}